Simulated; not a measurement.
{"material": "GaN with Ca on 8.33% of the cation sites and Zr on 8.33% of the cation sites, as a (0001) film at +2% biaxial strain", "wanted": "its permittivity, stiffness and piezoelectric constants", "series": ["GaN with 4 X on cation sites and 4 Zr on cation sites, in a cell of 48 formula units, as a film at +2% strain: the element X changes", "GaN with 4 Ca on cation sites and 4 X on cation sites, in a cell of 48 formula units, as a film at +2% strain: the element X changes", "GaN with 4 Ca on cation sites and 4 Zr on cation sites, in a cell of 48 formula units, as a film: the strain changes", "GaN with n Ca on cation sites and n Zr on cation sites, in a cell of 48 formula units, as a film at +2% strain: the number n changes"], "method": "Plane-wave PAW DFT in our DFT code, at 0 K, in a neutral periodic cell of 48 formula units, Ga40Ca4Zr4N48, with a smooth cutoff centred at 570 eV (510 in HSE06). Structures were searched with the learned potential PET-MAD, and relaxed on the forces of r²SCAN+rVV10. The cations are in one fixed quasi-random arrangement. The film is a bulk cell with no surfaces, whose plane is held at this strain from the same composition's stress-free wurtzite phase (positive is tensile). Its height is free. Values in r²SCAN, PBEsol and LDA are each relaxed again in that functional, on its own lattice. Gaps are between the last filled and the first empty level on four k-points that include Γ, after a search for lower electronic states, and HSE06's are on the r²SCAN+rVV10 structures. Optical permittivities and Born charges are by perturbation theory, on k-points that our DFT code refines. The ions' harmonic response, the stiffness and the Berry phases are by finite differences on a shifted 2×2×2 k-mesh.", "definitions": "Permittivities are relative and at fixed strain, stiffnesses are at fixed field, and piezoelectric constants are the proper ones. All are those of one domain, with no part from moving walls, hopping defects or a change of phase. Axis 3 is c, from a cation to the anion that it bonds along c, and the tensors are averaged about it. d33f = e33/C33 and e31f = e31 − e33·C13/C33 are a clamped film's, kt² = e33²/(e33² + ε₀·ε33·C33), and the sound speed is the longitudinal one at open circuit. Stiffnesses are the slopes of the stress in the strained state, and C13 is that of σ3. The effective polar frequency is that at which one vibration with all the Born charges' strength would give the ions' part of the permittivity. The shifts are means along axis 3, for a field or a strain along it, and linearity is tested only there. Coordinations are Hoppe's effective ones.", "known_errors": ["Mean errors of r²SCAN+rVV10 against measurements at room temperature, with marks that were set beforehand: undoped wurtzites' stiffness, 5% on 15 values (mark 10%); undoped wurtzites' piezoelectric constants, 17% on 6 values (mark 20%); undoped wurtzites' static permittivity, 8% on 5 values (mark 15%); d33 in wurtzite alloys other than AlScN, 57% on 4 values (mark 30%), which misses; their gain in d33, 37% on 6 changes with doping (mark 50%); wurtzites' optical permittivity, 12% on 11 values (mark 10%) and 37% on 5 changes with doping (mark 50%), which misses.", "For GaN alone, the sizes were off by these amounts: static permittivity +0 to +1% (2 values); stiffness −2 to +5% (5 values); optical permittivity +1% (1 value).", "Most alloys' measured values are films' or resonators', and laboratories differ by up to about half, so that error may not all be the method's. Strained films, GaN's piezoelectric constants and hosts other than AlN, GaN and ZnO weren't checked against measurements.", "Against denser k-meshes, in three alloys, the semilocal permittivities, stiffnesses and e33 moved by 0.2% at most, and the shears' e by under 2%.", "In 8 polar cells VASP, along our DFT code's patterns of shifts, differed on average by 12.6% in the ions' part of ε33, 1.2% in e33 and 0.3% in C33.", "In 12 nitride alloys, the standard deviation between two or three quasi-random arrangements was 0 to 8% in e33, 1 to 12% in d33f and 0 to 5% in ε33."], "phases": {"wurtzite": {"static_permittivity_33": {"r²SCAN+rVV10": 13.19, "r²SCAN": 13.28, "PBEsol": 14.12, "LDA": 13.62}, "static_permittivity_11": {"r²SCAN+rVV10": 11.21, "r²SCAN": 11.33, "PBEsol": 11.89, "LDA": 11.45}, "optical_permittivity_33": {"r²SCAN+rVV10": 5.94, "r²SCAN": 5.93, "PBEsol": 6.54, "LDA": 6.35}, "optical_permittivity_11": {"r²SCAN+rVV10": 5.88, "r²SCAN": 5.86, "PBEsol": 6.42, "LDA": 6.26}, "e33_C_per_m2": {"r²SCAN+rVV10": 1.52, "r²SCAN": 1.45, "PBEsol": 1.52, "LDA": 1.6}, "e31_C_per_m2": {"r²SCAN+rVV10": -0.31, "r²SCAN": -0.26, "PBEsol": -0.3, "LDA": -0.35}, "e15_C_per_m2": {"r²SCAN+rVV10": -0.21, "r²SCAN": -0.18, "PBEsol": -0.2, "LDA": -0.23}, "d33f_pm_per_V": {"r²SCAN+rVV10": 5.77, "r²SCAN": 5.53, "PBEsol": 6.14, "LDA": 6.11}, "e31f_C_per_m2": {"r²SCAN+rVV10": -0.89, "r²SCAN": -0.8, "PBEsol": -0.88, "LDA": -0.98}, "thickness_coupling_kt2_percent": {"r²SCAN+rVV10": 7.0, "r²SCAN": 6.4, "PBEsol": 6.9, "LDA": 7.5}, "C33_GPa": {"r²SCAN+rVV10": 263, "r²SCAN": 262, "PBEsol": 247, "LDA": 263}, "C11_GPa": {"r²SCAN+rVV10": 272, "r²SCAN": 268, "PBEsol": 257, "LDA": 274}, "C12_GPa": {"r²SCAN+rVV10": 112, "r²SCAN": 107, "PBEsol": 105, "LDA": 115}, "C13_GPa": {"r²SCAN+rVV10": 100, "r²SCAN": 97, "PBEsol": 96, "LDA": 104}, "C44_GPa": {"r²SCAN+rVV10": 84, "r²SCAN": 85, "PBEsol": 79, "LDA": 83}, "sound_speed_along_c_km_per_s": {"r²SCAN+rVV10": 7.12, "r²SCAN": 7.11, "PBEsol": 6.91, "LDA": 7.05}, "gap_eV": {"r²SCAN+rVV10": 1.9, "r²SCAN": 1.89, "PBEsol": 1.47, "LDA": 1.66, "HSE06": 2.75}, "lattice_constants_A": {"r²SCAN+rVV10": [3.331, 5.149], "r²SCAN": [3.339, 5.163], "PBEsol": [3.335, 5.154], "LDA": [3.304, 5.105]}, "what_explains_them_in_r²SCAN+rVV10": {"c_over_a": 1.546, "mean_u": 0.3885, "least_and_most_buckling_of_a_column_A": [0.28, 0.66], "volume_per_cation_site_A3": 24.74, "density_g_per_cm3": 5.574, "by_element": {"Ga": {"coordination": 3.9, "bond_A": 1.971, "bader_charge_e": 1.64, "born_charge_11_33_e": [2.71, 2.8], "shift_against_N_pm_per_MV_per_cm": 0.3, "shift_against_N_pm_per_percent_of_strain": 0.95}, "Ca": {"coordination": 4.0, "bond_A": 2.291, "bader_charge_e": 1.47, "born_charge_11_33_e": [2.14, 2.42], "shift_against_N_pm_per_MV_per_cm": 0.44, "shift_against_N_pm_per_percent_of_strain": 2.84}, "Zr": {"coordination": 4.1, "bond_A": 2.091, "bader_charge_e": 2.32, "born_charge_11_33_e": [3.82, 4.48], "shift_against_N_pm_per_MV_per_cm": 0.5, "shift_against_N_pm_per_percent_of_strain": 2.04}, "N": {"coordination": 3.8, "bond_A": 1.987, "bader_charge_e": -1.68, "born_charge_11_33_e": [-2.75, -2.91]}}, "mean_stress_in_the_plane_GPa": 6.5, "effective_polar_frequency_11_33_per_cm": [496, 451], "ions'_part_of_the_permittivity_33": {"linear": 7.25, "between fields of ±1 MV/cm": 7.25}, "with_the_ions_clamped": {"e33_C_per_m2": -0.77, "C33_GPa": 376}, "ions'_part_of_e33_C_per_m2": {"linear": 2.28, "between strains of ±0.5%": 2.28}}}}, "changes": {"from": "GaN with Ca on 8.33% of the cation sites and Zr on 8.33% of the cation sites, as a (0001) film at 0% biaxial strain", "the wurtzite phase's static permittivity along c": {"r²SCAN+rVV10": 0.58, "r²SCAN": 0.55, "PBEsol": 0.67, "LDA": 0.68, "methods_agree_on_the_sign": "yes"}, "the wurtzite phase's e33, in C/m²": {"r²SCAN+rVV10": 0.38, "r²SCAN": 0.38, "PBEsol": 0.4, "LDA": 0.4, "methods_agree_on_the_sign": "yes"}, "the wurtzite phase's d33 with its plane clamped, in pm/V": {"r²SCAN+rVV10": 1.94, "r²SCAN": 1.88, "PBEsol": 2.13, "LDA": 2.07, "methods_agree_on_the_sign": "yes"}, "the wurtzite phase's thickness coupling kt², in %": {"r²SCAN+rVV10": 3.2, "r²SCAN": 3.1, "PBEsol": 3.3, "LDA": 3.4, "methods_agree_on_the_sign": "yes"}, "the wurtzite phase's C33, in GPa": {"r²SCAN+rVV10": -33, "r²SCAN": -32, "PBEsol": -33, "LDA": -34, "methods_agree_on_the_sign": "yes"}}, "r²SCAN+rVV10_structure_of_the_wurtzite_phase": {"cell_A": [[9.994, 0.0, 0.0], [0.0, 11.54, 0.0], [0.0, 0.0, 10.298]], "fractional_positions": {"Ga": "0.0007 0.9991 0.9999; 0.1645 0.2461 0.9971; 0.0010 0.1624 0.2513; 0.1600 0.4065 0.2511; 0.9966 0.9988 0.5031; 0.1608 0.2500 0.5033; 0.9974 0.1664 0.7499; 0.1623 0.4100 0.7497; 0.0069 0.5025 0.9962; 0.1576 0.7558 0.0014; 0.0008 0.6714 0.2565; 0.1577 0.9235 0.2527; 0.9949 0.5005 0.5075; 0.1552 0.7569 0.5042; 0.9985 0.6685 0.7492; 0.1610 0.9199 0.7533; 0.3294 0.9973 0.0016; 0.5002 0.2537 0.0024; 0.3309 0.1728 0.2475; 0.5036 0.4036 0.2548; 0.5029 0.2438 0.4999; 0.3324 0.1568 0.7529; 0.3299 0.4915 0.0119; 0.4984 0.7516 0.9984; 0.5069 0.9280 0.2558; 0.5096 0.7554 0.5052; 0.4956 0.9159 0.7501; 0.8328 0.2508 0.9943; 0.6676 0.1594 0.2541; 0.6725 0.9968 0.5077; 0.8342 0.2462 0.5037; 0.6666 0.1667 0.7470; 0.8382 0.4192 0.7545; 0.6623 0.4995 0.9954; 0.8436 0.7510 0.9971; 0.8353 0.9244 0.2555; 0.6774 0.5012 0.5086; 0.8375 0.7529 0.5056; 0.6763 0.6725 0.7511; 0.8417 0.9150 0.7506", "Ca": "0.3326 0.0070 0.4892; 0.5039 0.4060 0.7434; 0.3301 0.6683 0.7580; 0.6667 0.0023 0.9808", "Zr": "0.3268 0.6721 0.2282; 0.3281 0.4941 0.4821; 0.8383 0.4127 0.2416; 0.6711 0.6729 0.2447", "N": "0.9974 0.0036 0.1905; 0.1603 0.2478 0.1872; 0.9982 0.1648 0.4418; 0.1434 0.4115 0.4385; 0.9985 0.0052 0.6921; 0.1635 0.2453 0.6945; 0.9974 0.1662 0.9410; 0.1672 0.4136 0.9440; 0.0107 0.5073 0.1890; 0.1515 0.7605 0.1931; 0.9961 0.6626 0.4442; 0.1421 0.9096 0.4353; 0.0013 0.4994 0.6970; 0.1444 0.7622 0.6894; 0.0037 0.6636 0.9413; 0.1640 0.9179 0.9474; 0.3317 0.0030 0.2003; 0.5045 0.2443 0.1936; 0.3297 0.2018 0.4298; 0.5197 0.4135 0.4480; 0.3269 0.9946 0.7084; 0.4968 0.2182 0.6815; 0.3334 0.1668 0.9468; 0.4945 0.4209 0.9655; 0.3317 0.4861 0.2160; 0.5024 0.7641 0.1926; 0.3325 0.6770 0.4395; 0.5240 0.9089 0.4400; 0.3102 0.4872 0.6715; 0.5225 0.7568 0.6895; 0.3275 0.6611 0.9929; 0.4750 0.9032 0.9375; 0.6714 0.0006 0.2025; 0.8341 0.2403 0.1896; 0.6713 0.1639 0.4444; 0.8353 0.4144 0.4423; 0.6728 0.9984 0.7029; 0.8342 0.2539 0.6926; 0.6653 0.1964 0.9314; 0.8372 0.4213 0.9518; 0.6603 0.4969 0.1924; 0.8448 0.7571 0.1912; 0.6739 0.6643 0.4433; 0.8350 0.9156 0.4463; 0.6913 0.5126 0.6935; 0.8378 0.7518 0.6934; 0.6689 0.6680 0.9512; 0.8581 0.9046 0.9358"}}, "run_times": ["one phase's search with PET-MAD, and its r²SCAN+rVV10 relaxations in our DFT code, 2 runs (96 atoms): 117 to 131 s each on 8 vCPUs (AMD EPYC).", "one phase's r²SCAN+rVV10 relaxations in our DFT code as a clamped film, with starts and steps from PET-MAD (96 atoms): 373 s on 8 vCPUs (Intel Xeon).", "r²SCAN+rVV10 relaxations and responses to fields and strains, for 1 phase, in our DFT code (96 atoms): 7,603 s on 16 vCPUs (Intel Xeon).", "the phases relaxed again in r²SCAN, in our DFT code, with steps from PET-MAD (96 atoms): 229 s on 8 vCPUs (Intel Xeon).", "r²SCAN relaxations and responses to fields and strains, for 1 phase, in our DFT code (96 atoms): 2,304 s on 16 vCPUs (AMD EPYC).", "the phases relaxed again in PBEsol, in our DFT code, with steps from PET-MAD (96 atoms): 128 s on 8 vCPUs (Intel Xeon).", "PBEsol relaxations and responses to fields and strains, for 1 phase, in our DFT code (96 atoms): 4,183 s on 16 vCPUs (AMD EPYC).", "the phases relaxed again in LDA, in our DFT code, with steps from PET-MAD (96 atoms): 128 s on 8 vCPUs (Intel Xeon).", "LDA relaxations and responses to fields and strains, for 1 phase, in our DFT code (96 atoms): 1,381 s on 16 vCPUs (AMD EPYC).", "HSE06 single points in our DFT code, with a search for lower electronic states (96 atoms): 13 s on one H100."]}